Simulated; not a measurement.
{"formula": "Au4InGa2", "space_group": "R-3m", "property": "Bader charges", "method": {"name": "r²SCAN, with Bader's analysis of the density", "program": "our DFT code", "known_error": "In our tests on over 100 crystals, our DFT code's and VASP's mean charges of an element differed by 0.01 e in the median, and by about 0.3 e at most, in perchlorates, where our DFT code's match a calculation with all the electrons."}, "notes": ["Sites are numbered by element in the order of the structure's list, and are given only where an element's atoms differ by 0.05 e or more.", "A Bader charge is not an oxidation state: in a salt it's usually smaller, and in an alloy it also counts how the atoms share the space.", "Our own script averages the atoms' charges, and gives any maximum of the density on a bond between two like atoms of a non-metal or metalloid to those atoms.", "Electrons between the atoms, as in an electride, count as an atom's unless the density has a maximum there.", "The values leave out spin–orbit coupling."], "values": {"mean_charges_e": {"Au": -0.57, "In": 0.86, "Ga": 0.72}, "charges_of_unlike_sites_e": {"Au1": -0.71, "Au2": -0.44}, "mean_basin_volumes_Å3": {"Au": 23.7, "In": 17.6, "Ga": 15.4}}, "structure": {"cell": {"a": 4.247, "c": 27.454}, "sites": [["Au", "6c", 0, 0, 0.1056], ["Au", "6c", 0, 0, 0.3863], ["In", "3a", 0, 0, 0], ["Ga", "6c", 0, 0, 0.2015]], "relaxed_in": "r²SCAN", "starting_structure": "a calculated one from the Alexandria database"}, "ground_state": {"method": "r²SCAN", "program": "our DFT code", "energy_above_hull_meV_per_atom": 71, "magnetic_order": "none"}, "run_times": {"this_property": ["Our DFT code, r²SCAN single point with Bader charges (7 atoms, 722 k-points): 14 s on 4 vCPUs (AMD EPYC)."]}}